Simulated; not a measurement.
{"formula": "AcAlMoO6", "space_group": "P312", "property": "band gap", "method": {"name": "HSE06, without phonons or spin–orbit coupling, but for the values that name the coupling", "program": "dft", "known_error": "In our tests on 25 oxides of early transition metals to which it gave 2 to 4 eV, HSE06 missed the measured gap, mostly an edge of absorption, by 0.4 eV on average, and was usually too wide."}, "notes": ["The change that spin–orbit coupling makes to the gap is from HSE06 made self-consistent with it."], "values": {"band_gap_eV": 3.52, "gap_type": "direct", "valence_top_at": "Γ", "conduction_bottom_at": "Γ", "least_direct_gap_eV": 3.52, "band_gap_with_spin_orbit_eV": 3.45, "least_direct_gap_with_spin_orbit_eV": 3.45}, "structure": {"cell": {"a": 5.087, "c": 5.333}, "sites": [["Al", "1a", 0, 0, 0], ["Ac", "1d", "1/3", "2/3", 0.5], ["Mo", "1e", "2/3", "1/3", 0], ["O", "6l", 0.3315, 0.0544, 0.798]], "relaxed_in": "r²SCAN", "starting_structure": "a calculated one from the Alexandria database"}, "ground_state": {"method": "r²SCAN", "program": "dft", "energy_above_hull_meV_per_atom": 53, "band_gap_eV": 2.51, "band_gap_with_spin_orbit_eV": 2.45, "magnetic_order": "none"}, "run_times": {"this_property": ["HSE06 single point with band energies (9 atoms, 81 k-points, bands at 3 k-points): 24 s on 16 vCPUs (Intel Xeon).", "HSE06 single point (9 atoms, 4×4×4 k-mesh): 12 s on 16 vCPUs (Intel Xeon).", "HSE06+SOC single point (9 atoms, 4×4×4 k-mesh): 31 min on 16 vCPUs (Intel Xeon).", "Together these used 8.3 vCPU-hours."]}}